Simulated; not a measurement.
{"formula": "CeFeO3", "space_group": "Pnma", "property": "magnetic ground state among collinear orders", "method": {"name": "r²SCAN+U (U = 1 eV on Ce and 2.5 eV on Fe)", "program": "dft", "known_error": "On oxides and halides with a U in our tests, it told rightly whether a magnet has a net moment or is an antiferromagnet in 158 of 184, missed measured ordered moments by 0.3 μB on average, and gave an order to 10 of 11 that really have none."}, "notes": ["The moments are spins alone, and a site's is that within a sphere whose radius is about 0.4 of its atom's shortest bond.", "The electrons with a U may settle in several states, and this is the lowest that a search found in this cell. The moment on Ce is the spin alone, without the orbital moment, which opposes the spin and is usually larger.", "In our tests on oxides, the gap in r²SCAN with a U missed measured ones by 0.5 eV on average, and was about as often too wide as too narrow."], "caution": "Some of these results are doubtful; see the notes after them.", "values": {"magnetic_order": "ferrimagnetic", "kind_of_order_is_decided_in_this_method": false, "net_moment_μB_per_formula_unit": 1.0, "magnetisation_T": 0.19, "site_moments_μB": {"Ce": 0.94, "Fe": [3.93, -3.93]}, "list_of_orders": [{"order": "the ground state's order (spins opposed in all of the Fe–Fe pairs at 3.92 Å, all at 3.94 Å, none of the Ce–Ce pairs at 3.87 Å and none at 3.96 Å)", "energy_meV_per_magnetic_atom": -108}, {"order": "spins opposed in all of the Fe–Fe pairs at 3.92 Å, all at 3.94 Å, none of the Ce–Ce pairs at 3.87 Å and all at 3.96 Å", "energy_meV_per_magnetic_atom": -108}, {"order": "spins opposed in all of the Fe–Fe pairs at 3.92 Å, all at 3.94 Å, half of the Ce–Ce pairs at 3.87 Å and half at 3.96 Å", "energy_meV_per_magnetic_atom": -108}, {"order": "Ce opposed to Fe", "energy_meV_per_magnetic_atom": -3.0}, {"order": "parallel spins", "energy_meV_per_magnetic_atom": 0}]}, "structure": {"cell": {"a": 5.611, "b": 7.835, "c": 5.499}, "sites": [["Ce", "4c", 0.0385, 0.25, 0.4916], ["Fe", "4a", 0, 0, 0], ["O", "4c", 0.4789, 0.25, 0.5821], ["O", "8d", 0.2088, 0.5434, 0.7081]], "relaxed_in": "r²SCAN+U (U = 1 eV on Ce and 2.5 eV on Fe)", "starting_structure": "a calculated one from the Open Quantum Materials Database"}, "ground_state": {"method": "r²SCAN+U", "program": "dft", "energy_above_hull_meV_per_atom": 8}, "notes_on_the_results": {"notes": ["By their coarse meshes of k-points, the list's energies can be several meV off.", "Learned potentials relaxed some other structures of this formula and put them higher, and DFT didn't calculate them, so one may still be lower.", "The lowest calculated mixture of competing phases rests on the fitted energy of Fe, with which that metal's compounds are usually off by 0.1 eV for each of its atoms, and seldom by over 0.3. Alloys and other metal-rich compounds of Fe are left out in r²SCAN+U, and one of them might lower the mixture.", "The magnetic order is undecided, since the lowest states are too close to rank with confidence. One of them has opposed spins and no net moment, and the values are for another. Fe spins are opposed in all of the Fe–Fe pairs at 3.92 Å and in none at 5.50 Å. The pairs of Fe spins that O bridges at over 140° are Fe–O–Fe at 3.92 Å (153°), all opposed.", "This is the lowest state found from 39 collinear starts. The list's distances and energies, per Ce or Fe atom, are from rougher runs with fewer k-points, on the structure relaxed from parallel spins. With the two compared states relaxed and with the full k-points, this state lies 114 meV per Ce or Fe atom below parallel spins. The gap depends on the order: in r²SCAN+U and on the same k-points, another state, with opposed spins and no net moment, has a gap that is 0.06 eV wider. The list leaves out further states, from −108 up. In the list, the states at −3.0 and 0 are metals."]}}